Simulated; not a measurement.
{"formula": "HfO2", "space_group": "P2_1/c", "property": "point defect", "of": {"defect": "interstitial Mo"}, "method": {"name": "r²SCAN supercell at one k-point, searched from several starting structures in PBEsol, corrected for its size, and set against HSE06's band edges, with the energies of the states that are stable or nearly so from a larger supercell of 144 atoms", "program": "VASP 6.6.1, with our DFT code for the band edges and the permittivity, and pydefect 0.10.1 for the correction", "known_error": "Twenty-nine levels of Ti to Cu, nearly all in tetrahedral semiconductors, were 0.2 eV from measured ones on average, but both in gaps of over 3.5 eV were 0.8 too high; formation energies were 0.5 eV off for Schottky and Frenkel pairs, nearly all in halides, and a like calculation of neutral oxygen vacancies was 0.8 eV off; those tests had no larger supercell and no 4d or 5d guest."}, "notes": ["Charges from +6 to 0 were calculated, in a supercell of 72 atoms whose images lie 9.5 Å apart. There, at one mean-value k-point, away from Γ, VASP relaxed 37 defect structures with PBEsol, and then, with r²SCAN, the best at each charge that the defect held. A relaxation stops, often at its first step in the second functional, once it is predicted to gain under 4 meV more in the first or 8 meV in the second, and that gain is counted. One that runs out of steps may have up to 50 meV left. The size correction (after Kumagai and Oba) uses a static permittivity of 15 to 20 by axis.", "The remaining notes are on the crystal's structure and ground state.", "The gap in r²SCAN is typically 20 to 30% too narrow, by our tests."], "caution": "Some of these results are doubtful; see the notes after them.", "structure": {"cell": {"a": 5.115, "b": 5.181, "c": 5.296, "beta": 99.48}, "sites": [["Hf", "4e", 0.2238, 0.0419, 0.2918], ["O", "4e", 0.0519, 0.7424, 0.5216], ["O", "4e", 0.4302, 0.1667, 0.6556]], "relaxed_in": "r²SCAN", "starting_structure": "a measured one from the Crystallography Open Database"}, "values": {"host_band_gap_eV": 5.69, "stable_charges": [6, 5, 4, 3, 2, 1, 0], "further_charges_may_be_stable": true, "transition_levels": [{"charges": "+6/+5", "above_valence_band_eV": 0.48, "below_conduction_band_eV": 5.21}, {"charges": "+5/+4", "above_valence_band_eV": 1.36, "below_conduction_band_eV": 4.33}, {"charges": "+4/+3", "above_valence_band_eV": 1.94, "below_conduction_band_eV": 3.75}, {"charges": "+3/+2", "above_valence_band_eV": 2.69, "below_conduction_band_eV": 3.0}, {"charges": "+2/+1", "above_valence_band_eV": 3.4, "below_conduction_band_eV": 2.29}, {"charges": "+1/0", "above_valence_band_eV": 4.25, "below_conduction_band_eV": 1.43}], "formation_energy_with_fermi_level_at_valence_band_top_eV": {"+6": -7.81, "+5": -7.33, "+4": -5.97, "+3": -4.04, "+2": -1.35, "+1": 2.05, "0": 6.3}, "formation_energy_with_fermi_level_in_mid_gap_eV": 4.34, "growth_for_these_energies": {"favours_the_defect": "most", "chemical_potentials_from_elements_at_0_K_eV": {"Mo": 0.0}, "in_equilibrium_with": ["elemental Mo"]}, "unpaired_electrons": {"+6": 0, "+5": 1, "+4": null, "+3": 1, "+2": 2, "+1": 1, "0": 0}, "capture_of_a_carrier": {"charge_before": 3, "captures": "electron", "zero_phonon_line_eV": 3.0, "relaxation_energy_eV": 1.73, "mean_phonon_energy_meV": 43, "huang_rhys_factor": null, "classical_barrier_to_nonradiative_capture_eV": 0.23, "emission_peak_if_radiative_eV": 1.26, "emission_width_at_300_K_eV": 0.78}}, "ground_state": {"method": "r²SCAN", "program": "our DFT code", "energy_above_hull_meV_per_atom": 0, "magnetic_order": "none"}, "notes_on_the_results": {"notes": ["Aligned by the mean electrostatic potential, HSE06's valence-band top lies 0.69 eV below r²SCAN's, and its conduction-band bottom 0.45 eV above r²SCAN's, whose gap is 4.55 eV with the supercell's settings. These values leave out spin–orbit coupling, which hardly changes the ground state's gap. Unless it is said below, a deep level stays put while those edges move, so its depth changes by that edge's shift.", "With r²SCAN, VASP also relaxed the states that are stable or nearly so in a larger supercell, of 144 atoms whose images lie 12.4 Å apart, and corrected them likewise. That changed their energies by −0.16 eV at +6, −0.10 eV at +5, −0.09 eV at +4, −0.05 eV at +3, 0.00 eV at +2, −0.02 eV at +1 and 0.00 eV at 0. The results include those changes, while the structures, the relaxation that follows a capture and any other state's energy are the first cell's. Counting from the valence-band top, the first cell alone gave (+6/+5) at 0.42 eV; (+5/+4) at 1.35 eV; (+4/+3) at 1.90 eV; (+3/+2) at 2.64 eV; (+2/+1) at 3.42 eV; (+1/0) at 4.24 eV.", "At a charge of +4, with two unpaired electrons and 76% of the atoms' spin on one Mo, it has 7 O at 1.98 to 2.29 Å. At a charge of +3, with one unpaired electron and 77% of the atoms' spin on one Mo, it has 7 O at 2.04 to 2.32 Å and 1 Hf at 2.49 Å. At a charge of +5, with one unpaired electron and 73% of the atoms' spin on one Mo, it has 7 O at 1.90 to 2.30 Å. At a charge of +2, with two unpaired electrons and 83% of the atoms' spin on one Mo, it has 6 O at 2.06 to 2.38 Å. At a charge of +6, it has 7 O at 1.87 to 2.24 Å.", "At a charge of +3 the defect can capture an electron from the conduction-band bottom, which frees 3.00 eV. The atoms then move, by 10.0 amu^½ Å in mass-weighted distance, and give 1.73 eV to phonons, so the emission peaks at 1.26 eV. Of that relaxation, 0.29 eV is the correction for the cell's size, mostly for the ions' polarisation beyond it. The motion and its forces are only those within the cell. By the forces that set off that motion, the phonons' mean energy is 43 meV, and so the Huang–Rhys factor is 40. That makes the band 0.64 eV wide at half its height in the cold, and 0.78 eV at 300 K. The two states' parabolas cross 0.23 eV up, which is the classical barrier to capture without light. Any error in HSE06's gap passes into these energies. Stiff modes rule the phonons' mean energy, and far softer ones the atoms' motion, so that Huang–Rhys factor can't be trusted. This isn't the light of a transition within Mo's own d or f shells, which wasn't calculated. In our tests in GaN, this method's emission peaks were 0.15 to 0.9 eV too low.", "Where Mo has a partly filled d or f shell, its levels are less sure, since r²SCAN misplaces such a shell. The spin isn't settled, since in the first supercell, with no unpaired electrons the charge of +4 lies only about 0.07 eV higher than with two. No run was made at a negative charge, since the search stops where PBEsol shows no level of the defect's own for more electrons, so such a state isn't ruled out. At a charge of +6 the correction for the cell's size is 5.6 eV. It takes the charge as a point, and hasn't been tested here at so high a charge, so what rests on that state is less sure than usual.", "With the Fermi level less than 1.49 eV above the valence-band top its energy is below zero, so it would form until it had pushed the Fermi level back.", "The size correction reaches 5.6 eV in the first supercell, so the energy at a charge of +6, +5, +4 and +3 is less sure. The level (+6/+5) lies inside r²SCAN's own valence band, and would leave the gap if it moved with that edge to HSE06's. By this method, the last hole at a charge of +6 is bound hardly more deeply, if at all, than one that traps itself in the perfect crystal, which gains 0.40 eV with its self-interaction avoided. So it may belong or pass to the host, and that charge may not be stable. Its structure at a charge of +1 and 0 isn't described here, and may differ by bonds that are broken or made. Each charge's spin was chosen at a k-point that splits degenerate levels, and in PBEsol unless another came close there, so a higher one may be the true one. Only its likeliest places were calculated, so a lower one may have been missed. Only the nearest neighbours are listed, so longer bonds may be left out. HSE06 often makes so wide a gap too narrow, by a few tenths of an eV or, in the widest, by over 2 eV, so levels may lie further from one edge or both than is given, and one just inside the true gap may be missed. The edges' error also passes into the formation energies of charged states, and of those with a shallow or localised carrier.", "The functionals r²SCAN, HSE06 and DD-RSH-CAM agree that this defect can turn positive (a donor level), and that it is stable at a charge of +6, +5, +4, +3, +2, +1 and 0. A level counts here however deep it is, and needn't dope the crystal. Further charges may be stable in each. Of the levels that can be compared, (+6/+5) differs most: r²SCAN, HSE06 and DD-RSH-CAM put it 8%, 5% and 12% of the way up their gaps, and differ by 7% of the gap. These results aren't independent: each hybrid starts from r²SCAN's structures and spins and tries no other charge, and r²SCAN takes HSE06's band edges.", "Across a series of dopants between the atoms in this crystal, r²SCAN, HSE06 and DD-RSH-CAM agree on the trend of the levels that all three give as values. Among 7 dopants, 33 pairs of those levels have the same charges and lie at least 5% of the gap apart in some functional, and all three put 33 of these pairs in the same order. That leaves out any level that one of them doesn't settle, on which they may agree less. On whether a dopant can turn positive, negative, both or neither anywhere in the gap, they agree for 6 of the 6 whose stable charges all three give."]}, "run_times": {"this_property": ["Our DFT code, r²SCAN single point (12 atoms, 72 k-points): 15 s on 4 vCPUs (Intel Xeon).", "Our DFT code, HSE06 single point with band energies (12 atoms, 40 k-points, bands at 5 k-points): 63 s on 16 vCPUs (Intel Xeon).", "Our DFT code, r²SCAN single point with band energies (12 atoms, 126 k-points, bands at 4 k-points): 15 s on 4 vCPUs (Intel Xeon).", "Our DFT code, r²SCAN DFPT Γ-point phonons, permittivity and Born charges with their ground state (12 atoms, 72 k-points, further k-points of its own for the field's response): 29 s on 16 vCPUs (Intel Xeon).", "pydefect, finite-size charge corrections, 47 runs: 2 to 3 s each on 4 vCPUs, summing to 1.9 min.", "Its runs, timed or not, include those on the perfect crystal, and any on an element, but not those behind its hull of competing phases."]}}